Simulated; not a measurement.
{"formula": "Rb2MgHgI6", "space_group": "P1", "property": "orbital make-up of the electronic states", "method": {"name": "r²SCAN+rVV10, with Löwdin's projections of the states", "program": "our DFT code", "known_error": "In our tests on 61 crystals, our DFT code and VASP agreed within 0.05 eV on a centre and 1 point on a share nine times in ten, but another choice of orbitals often changes a share by 10 to 60% of itself, and typically moves a centre by 0.1 eV, or by 0.3 for an early metal's d and 0.7 for a metal's p."}, "notes": ["Our DFT code projects the states on free atoms' orbitals, made orthogonal by Löwdin's method, and our own script averages over energy, so counts and shares are approximate.", "A shell's centre is the mean energy of the middle 80% of its filled states, over all its element's atoms, and its marks are the means around their 10% and 90% points. Its count includes its share of the bonds, so a formally empty shell has one too.", "Energies are from the valence-band top, and states are counted down to −17 eV. A shell may have gaps between its marks, so its centre is a mean and needn't be a level. Weight in a distant band can pull a mark far out, and the centre too.", "The shares of the highest filled and the lowest empty state are means over any states that are degenerate with them. Those within 0.3 eV can differ, since a flatter band nearby can outweigh that state.", "These states are calculated without spin–orbit coupling, which would split Hg 5d, I 5p and Rb 4p.", "The remaining notes are on the crystal's structure and ground state.", "The gap of a halide in r²SCAN+rVV10 is typically 25 to 35% too narrow, by our tests.", "With spin–orbit coupling a gap in r²SCAN+rVV10 is usually too narrow, so it needn't be nearer the real one than the gap without."], "caution": "Some of these results are doubtful; see the notes after them.", "values": {"filled_shells": {"Rb 4p": {"electrons_per_atom": 6.0, "centre_eV": -10.27, "lower_mark_eV": -10.3, "upper_mark_eV": -10.2}, "Hg 5d": {"electrons_per_atom": 10.0, "centre_eV": -6.27, "lower_mark_eV": -6.5, "upper_mark_eV": -5.6}, "I 5p": {"electrons_per_atom": 5.6, "centre_eV": -1.43, "lower_mark_eV": -3.1, "upper_mark_eV": -0.4}}, "shares_within_0.3_eV_of_the_valence_band_top_percent": {"I 5p": 97, "Hg 5d": 1, "the rest": 2}, "shares_within_0.3_eV_of_the_conduction_band_bottom_percent": {"I 5p": 43, "Hg 5d": 1, "the rest": 56}, "shares_of_the_highest_filled_state_percent": {"I 5p": 98, "Hg 5d": 1, "the rest": 1}, "shares_of_the_lowest_empty_state_percent": {"I 5p": 41, "Hg 5d": 1, "the rest": 58}}, "structure": {"cell": {"a": 7.649, "b": 8.405, "c": 8.783, "alpha": 102.81, "beta": 113.84, "gamma": 115.21}, "sites": [["Rb", "1a", 0, 0, 0], ["Rb", "1a", 0.0641, 0.5137, 0.5047], ["Mg", "1a", 0.496, 0.7611, 0.1909], ["Hg", "1a", 0.5359, 0.2789, 0.7035], ["I", "1a", 0.0344, 0.502, 0.075], ["I", "1a", 0.3418, 0.3811, 0.8788], ["I", "1a", 0.4763, -0.0207, 0.0047], ["I", "1a", 0.5975, 0.9875, 0.5706], ["I", "1a", 0.5591, 0.4836, 0.4884], ["I", "1a", 0.9529, 0.8882, 0.3712]], "relaxed_in": "r²SCAN+rVV10", "starting_structure": "a calculated one from the Alexandria database"}, "ground_state": {"method": "r²SCAN+rVV10", "program": "our DFT code", "energy_above_hull_meV_per_atom": 52, "magnetic_order": "none"}, "notes_on_the_results": {"notes": ["The highest energy at which Rb 4p holds most of the states is −10.16 eV, and the next band begins 3.60 eV above that.", "The rest of the states lies in shells that aren't named, such as most elements' outer s, or in no orbital, as between the atoms. At the conduction-band bottom it is so large that the named shells are a poor description. Most metals' empty p shells aren't projected on, so their neighbours' counts and shares take in part of that weight.", "The remaining notes are on the crystal's structure and ground state.", "The crystal's relaxation moved far from the starting structure."]}, "run_times": {"this_property": ["Our DFT code, r²SCAN+rVV10 single point with density of states (10 atoms, 4×4×4 k-mesh, 648-point k-mesh for the density of states): 2.6 min on 16 vCPUs (Intel Xeon)."]}}